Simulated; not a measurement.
{"formula": "BaLa2In2S7", "space_group": "Pbam", "property": "the band gap in LAK, TASK, mTASK or HLE17, semilocal stand-ins for a hybrid", "method": {"name": "a meta-GGA made for gaps, starting from the crystal as relaxed in r²SCAN", "program": "VASP 6.6.1", "settings": {"functional": "mTASK"}, "run_in": "mTASK", "in_general": "Each meta-GGA is self-consistent on the ground state's structure and magnetic order, without spin–orbit coupling. Against measured gaps, our mean signed errors for s–p semiconductors and for insulators over 4.5 eV were: TASK +0.1 and −0.5 eV, mTASK +0.4 and +0.5, LAK −0.2 and −2.4, HLE17 −0.3 and −1.7, and r²SCAN −0.6 and −2.5. All were low for oxides with empty d shells, and TASK averaged −0.7 in oxides and fluorides. VASP gives the levels, and our own scripts find the band edges. Any check in GPAW calls Libxc through a wrapper of our own for LAK and HLE17, and makes some of its PAW files afresh."}, "values": {"band_gap_in_mTASK_in_eV": 2.8, "excess_of_the_least_direct_gap_over_the_band_gap_in_mTASK_in_eV": 0}, "structure": {"cell": {"a": 11.678, "b": 12.505, "c": 4.09}, "sites": [["Ba", "2a", 0, 0, 0], ["La", "4g", 0.1195, 0.3551, 0], ["In", "4h", 0.2087, 0.6212, 0.5], ["S", "2d", 0, 0.5, 0.5], ["S", "4g", 0.1402, 0.7141, 0], ["S", "4h", 0.0861, 0.1944, 0.5], ["S", "4h", 0.2136, 0.9373, 0.5]], "relaxed_in": "r²SCAN", "starting_structure": "a calculated one from the Open Quantum Materials Database"}, "notes_on_the_results": {"notes": ["Band gap in mTASK, by VASP, on the structure that r²SCAN gave: 2.80 eV, direct, at Γ.", "Band gap in r²SCAN itself, by our DFT code in the ground state: 1.77 eV, direct, at Γ."]}, "run_times": {"this_calculation": ["VASP, mTASK ground state and band-edge search (24 atoms, 20 k-points): 70 min on 16 vCPUs (AMD EPYC)."]}}